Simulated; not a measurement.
{"formula": "AlBr3", "space_group": "C2/m", "property": "band gap", "method": {"name": "HSE06, without phonons or spin–orbit coupling, but for the values that name the coupling", "program": "dft"}, "notes": ["Coordinates of k are in the reciprocal axes of the conventional cell."], "structure": {"cell": {"a": 6.33, "b": 10.959, "c": 6.531, "beta": 108.32}, "sites": [["Al", "4g", 0, 0.1666, 0], ["Br", "4i", 0.2203, 0, 0.2332], ["Br", "8j", 0.2517, 0.3232, 0.2309]], "relaxed_in": "r²SCAN+rVV10", "starting_structure": "a calculated one from the Alexandria database"}, "values": {"band_gap_eV": 4.77, "gap_type": "indirect", "valence_top_at": "zone-boundary point k = (0, 1, 0)", "conduction_bottom_at": "zone-boundary point k = (0.5, 0.5, −0.5)", "least_direct_gap_eV": 4.89, "least_direct_gap_at": "zone-boundary point k = (0, 1, 0)", "band_gap_with_spin_orbit_eV": 4.74}, "ground_state": {"method": "r²SCAN+rVV10", "program": "dft", "energy_above_hull_meV_per_atom": 0, "band_gap_eV": 4.13, "magnetic_order": "none"}, "notes_on_the_results": {"notes": ["The gap with spin–orbit coupling is HSE06's, less the 0.03 eV that the coupling takes from the gap in r²SCAN on this structure."], "on_the_method": {"known_error": "In our tests on ten ionic halides to which it gave 4 to 6 eV, HSE06 was 1.1 to 2.6 eV narrower than the measured band gap."}}, "run_times": {"this_property": ["HSE06 single point with band energies (8 atoms, 3×3×3 k-mesh, bands at 8 k-points): 13 s on 16 vCPUs (Intel Xeon).", "r²SCAN single point, 2 runs (8 atoms): 6 s (45 k-points) and 12 s (192 k-points) on 4 vCPUs (Intel Xeon).", "r²SCAN single point with band energies, 2 runs (8 atoms, 45 k-points): 6 s (bands at 12 k-points) and 12 s (bands at 85 k-points) on 4 vCPUs (Intel Xeon).", "r²SCAN+SOC single point with band energies (8 atoms, 45 k-points, with a search for the band edges over many further k-points): 14 s on 16 vCPUs (Intel Xeon).", "Together these used 9.6 vCPU-minutes.", "Of these, the runs added for a study of the band edges with spin–orbit coupling (methods run: r²SCAN, r²SCAN+SOC) used 6.1 vCPU-minutes.", "A calculation may also rest on runs that weren't added for it."]}}